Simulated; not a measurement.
{"formula": "Cd3BeO4", "space_group": "Pmn2_1", "property": "Seebeck coefficient against doping and temperature", "of": {"carriers": "holes"}, "method": {"name": "Boltzmann equation at a constant relaxation time, on r²SCAN's bands with spin–orbit coupling", "program": "The DFT code and BoltzTraP2 26.3.1", "known_error": "In our tests on 18 doped crystals with gaps under 1 eV in r²SCAN, it missed 76 measured coefficients by 24 μV/K in the median, and nine in ten by under 100."}, "notes": ["BoltzTraP2 interpolated the bands from 95 k-points that symmetry leaves distinct, and misses further points near the edges by about 3 meV.", "Each mass is that of one parabolic band with as many holes and the same conductivity or Seebeck coefficient. Those are of the holes alone, and count the undoped crystal's own among them.", "The values without an axis are for grains of all orientations side by side.", "While one sign of carrier conducts, the coefficient depends on how the relaxation time changes with energy, and not on its length. The second set of values has scattering in proportion to the density of states, which in doped crystals missed measurements by more, nearly always falling short, and sometimes had the wrong sign.", "Doping only moves the Fermi level in the static crystal's bands, which is crude at 10²¹ per cm³. Phonon drag and polarons are left out, and whether the crystal can be so doped or so heated isn't calculated.", "The remaining notes are on the crystal's structure and ground state.", "The gap of an oxide of Zn, Cd, In or tetravalent Sn in r²SCAN is often half the real one."], "caution": "Some of these results are doubtful; see the notes after them.", "values": {"net_doping_per_cm3": [1e+18, 1e+19, 1e+20, 1e+21], "seebeck_coefficient_microvolt_per_K": {"300 K": [567, 372, 202, 115], "600 K": [736, 541, 349, 186], "900 K": [-155, 576, 418, 232]}, "seebeck_coefficient_with_scattering_by_density_of_states_microvolt_per_K": {"300 K": [465, 270, 93, 15], "600 K": [505, 405, 214, 64], "900 K": [-521, -256, 276, 120]}, "seebeck_coefficient_by_axis_microvolt_per_K": {"a": {"300 K": [538, 343, 172, 110], "600 K": [709, 514, 323, 169], "900 K": [-89, 561, 396, 212]}, "b": {"300 K": [617, 420, 240, 115], "600 K": [759, 565, 370, 196], "900 K": [-156, 590, 433, 244]}, "c": {"300 K": [616, 420, 243, 126], "600 K": [766, 572, 378, 203], "900 K": [-238, 583, 440, 250]}}, "conductivity_over_relaxation_time_1e18_per_ohm_m_s": {"300 K": [0.018, 0.17, 1.5, 9.7], "600 K": [0.01, 0.1, 0.98, 8.1], "900 K": [0.026, 0.074, 0.7, 6.4]}, "conductivity_over_relaxation_time_by_axis_1e18_per_ohm_m_s": {"a": {"300 K": [0.033, 0.32, 2.5, 13], "600 K": [0.015, 0.15, 1.4, 11], "900 K": [0.03, 0.096, 0.92, 7.9]}, "b": {"300 K": [0.012, 0.12, 1.2, 9.6], "600 K": [0.0091, 0.091, 0.9, 8.0], "900 K": [0.026, 0.072, 0.7, 6.5]}, "c": {"300 K": [0.0079, 0.078, 0.76, 6.7], "600 K": [0.0063, 0.063, 0.62, 5.7], "900 K": [0.023, 0.052, 0.5, 4.7]}}, "undoped_seebeck_coefficient_microvolt_per_K": {"600 K": -619, "900 K": -426}, "undoped_seebeck_coefficient_with_scattering_by_density_of_states_microvolt_per_K": {"600 K": -701, "900 K": -444}, "undoped_seebeck_coefficient_by_axis_microvolt_per_K": {"a": {"600 K": -567, "900 K": -406}, "b": {"600 K": -632, "900 K": -427}, "c": {"600 K": -667, "900 K": -447}}, "undoped_conductivity_over_relaxation_time_1e18_per_ohm_m_s": {"600 K": 0.0015, "900 K": 0.051}, "undoped_conductivity_over_relaxation_time_by_axis_1e18_per_ohm_m_s": {"a": {"600 K": 0.0016, "900 K": 0.054}, "b": {"600 K": 0.0015, "900 K": 0.051}, "c": {"600 K": 0.0014, "900 K": 0.049}}, "undoped_carriers_of_each_sign_per_cm3": {"600 K": 1.1e+16, "900 K": 4.3e+17}, "fermi_level_below_the_valence_band_top_eV": {"300 K": [-0.11, -0.05, 0.02, 0.12], "600 K": [-0.3, -0.18, -0.06, 0.08], "900 K": [-0.52, -0.35, -0.17, 0.02]}, "conductivity_mass_in_electron_masses": {"300 K": [1.6, 1.6, 1.9, 2.9], "600 K": [2.8, 2.8, 2.9, 3.5], "900 K": [3.9, 4.0, 4.0, 4.4]}, "seebeck_mass_in_electron_masses": {"300 K": [1.8, 1.8, 2.1, 4.3], "600 K": [3.3, 3.4, 3.5, 4.2], "900 K": [4.0, 4.0, 4.0, 4.2]}, "highest_power_factor_over_relaxation_time_1e10_W_per_m_K2_s": {"300 K": 13, "600 K": 28, "900 K": 34}, "doping_at_that_power_factor_per_cm3": {"300 K": 1e+21, "600 K": 1e+21, "900 K": 1e+21}, "seebeck_coefficient_at_that_power_factor_microvolt_per_K": {"300 K": 115, "600 K": 186, "900 K": 232}, "gap_of_these_bands_eV": 0.86}, "structure": {"cell": {"a": 6.666, "b": 5.839, "c": 5.415}, "sites": [["Cd", "2a", 0, 0.1474, 0], ["Cd", "4b", 0.2449, 0.3259, 0.4961], ["Be", "2a", 0, 0.8228, 0.4931], ["O", "2a", 0, 0.0914, 0.5959], ["O", "2a", 0, 0.818, 0.1909], ["O", "4b", 0.2081, 0.6884, 0.5922]], "relaxed_in": "r²SCAN", "starting_structure": "a calculated one from the Alexandria database"}, "ground_state": {"method": "r²SCAN", "program": "dft", "energy_above_hull_meV_per_atom": 107, "magnetic_order": "none"}, "notes_on_the_results": {"notes": ["The undoped crystal's own electrons and holes change the coefficient by 10 μV/K or more up to 10¹⁹ per cm³ at 900 K, and the second set's often at heavier doping and lower temperature too. Those values, of which some even have their sign reversed, hang on the gap, and on giving electrons and holes the same relaxation time. r²SCAN usually makes a gap too narrow. HSE06 gives these bands a gap of 1.84 eV.", "The bands have a gap of 0.86 eV, against a gap of 0.86 eV without spin–orbit coupling.", "Within 0.3 eV of their top, the valence bands have maxima at Γ (one valley), at Γ (one valley, 0.09 eV lower), at Γ (one valley, 0.14 eV lower), at Γ (one valley, in one spin–orbit branch, 0.20 eV lower) and further off at other points. Valleys with a barrier of under 15 meV between them count as one. Where the coupling parts the spins, a valley that is named for a point may lie beside it.", "The undoped values hang on the gap, and the coefficient above all on the assumption that electrons and holes have the same relaxation time. At 600 K they hold only for a perfect crystal, since a real one's defects can outnumber so few carriers. At 300 K the gap is too wide for the sums to give them.", "The highest power factor is sought among the dopings of 10¹⁷ to 10²¹ per cm³ that give the coefficient the carriers' own sign, and leave the Fermi level within 0.5 eV of the gap. At 300, 600 and 900 K it is still rising at one of those limits."]}, "run_times": {"this_property": ["r²SCAN+SOC single point with band energies, 3 runs (16 atoms, 96 k-points): from 25 s (bands at 41 k-points) to 34 s (bands at 45 k-points) on 16 vCPUs (AMD EPYC), summing to 85 s.", "BoltzTraP2, band interpolation and Boltzmann transport (16 atoms, 22 bands, 95 irreducible k-points): 8 s on 4 vCPUs (AMD EPYC).", "BoltzTraP2, band interpolation and search for valleys (16 atoms, 22 bands, 95 irreducible k-points): 4 s on 4 vCPUs (AMD EPYC).", "Together these used 23 vCPU-minutes."]}}